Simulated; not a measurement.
{"formula": "LiTi3Se6", "space_group": "P-3m1", "property": "magnetocrystalline anisotropy and orbital moments", "method": {"name": "r²SCAN with spin–orbit coupling, in the projected form, by second variation, summed by tetrahedra", "program": "dft", "known_error": "On 20 ferromagnetic metals in our tests, given their measured structures and orders, it had the measured easy direction for 16 and the anisotropy constant within a factor of two for 10, but another order can reverse its sign. r²SCAN has no unique form for spins that can tilt. On 60 random magnets with small cells, in the DFT code but with smearing, older PAW data and coarser k-meshes, the spin–orbit part in its multicollinear form, which we trust less, differed from the projected form's by a median of 21%, and had the other sign for 6. In the projected form, second variation came within 10% of self-consistent runs for 56 of the 58 of those that had both."}, "notes": ["The anisotropy is for 0 K, and includes the dipolar energy. We haven't tested the orbital moments against measurements.", "An element's sites are numbered as they come in the structure.", "The remaining notes are on the crystal's structure and ground state.", "Without a U, r²SCAN+rVV10 can turn an insulating sulfide or selenide with moments into a metal, as r²SCAN did GaV₄S₈ in our tests, though most such metals had no gap in HSE06 either."], "caution": "The crystal's structure or ground state is in some doubt; see the notes after the results.", "values": {"anisotropy_constant_MJ_per_m3": -0.084, "anisotropy_energy_meV_per_magnetic_atom": -0.054, "easy_plane_at_right_angles_to": "c", "direction_is_clear_of_the_k_point_error": true, "spin_magnetisation_T": 0.05, "orbital_moments_μB": {"spins along c": {"Ti2": -0.004, "Se1": 0.003, "Se3": 0.003}, "spins along a": {"Ti2": -0.007, "Se1": 0.002, "Se3": 0.002}}}, "structure": {"cell": {"a": 3.578, "c": 18.547}, "sites": [["Li", "1a", 0, 0, 0], ["Ti", "1b", 0, 0, 0.5], ["Ti", "2c", 0, 0, 0.1768], ["Se", "2d", "1/3", "2/3", 0.0911], ["Se", "2d", "1/3", "2/3", 0.4187], ["Se", "2d", "1/3", "2/3", 0.7439]], "relaxed_in": "r²SCAN+rVV10", "starting_structure": "a calculated one from the Materials Project"}, "ground_state": {"method": "r²SCAN+rVV10", "program": "dft", "energy_above_hull_meV_per_atom": 14, "magnetic_order": "ferromagnetic", "kind_of_order_is_decided_in_this_method": false}, "notes_on_the_results": {"notes": ["Spin–orbit coupling is added to the collinear state by second variation. In r²SCAN the spin moments within atomic spheres are Ti2 0.38 μB.", "The spins lie in the plane at right angles to c. Along c they cost 0.054 meV per magnetic atom more, so K = −0.084 MJ/m³, to within about 0.011 from the k-points and how they are summed.", "In meV per magnetic atom, the energy along a less that along c is made of −0.041 from spin–orbit coupling in second variation with smearing, −0.012 from removing the smearing and −0.001 from the dipolar fields between the atoms (without a sample's shape). Half the change in each element's spin–orbit energy is Li +0.000, Ti −0.005, Se −0.036. That splits what two elements cause together equally between them, and would add up to the first part if second order were exact.", "Orbital moments are means over a site's atoms, projected on orthogonalised (Löwdin) atomic orbitals, in second variation, and positive where parallel to the atom's spin.", "The anisotropy field 2|K|/M would be 4.2 T, but no field, magnetic hardness or energy product is given as a value where μ₀M is under 0.2 T.", "The dipolar part is summed over the spin density of the run without spin–orbit coupling. It leaves out each atom's field on itself, taking an atom to be all the points that lie nearest to it.", "In its projected form, r²SCAN sees the spin density only along the direction that is being tested, so a tilt of the spins away from that direction has no exchange field.", "The finest k-mesh has 1,800 points. The directions' energies are summed on it by tetrahedra, which have no smearing but converge more slowly with the k-mesh. The density, the spin and orbital moments and the elements' shares have a Gaussian smearing of 0.1 eV. The PAW data and the cutoff, of 495 eV, are the defaults of the DFT code.", "The remaining notes are on the crystal's structure and ground state.", "The crystal's relaxation moved far from the starting structure.", "The crystal lies 14 meV per atom above another structure of this formula, one built by analogy with a form of MnTi₃Se₆, in space group R-3.", "The magnetic order is undecided, since the lowest states are too close to rank with confidence. DFT often gives a metal weak moments that the real one lacks, so this one's may not be real."]}, "run_times": {"this_property": ["r²SCAN single point (10 atoms, 225 k-points, spin-polarised): 39 s on 4 vCPUs (Intel Xeon).", "NumPy and SciPy, dipolar sum over the spin density: 12 s on 4 vCPUs (Intel Xeon).", "r²SCAN single point with force-theorem magnetic anisotropy, continued from the converged state (10 atoms, 225 k-points, 1,800-point k-mesh for the non-self-consistent bands, spin-polarised): 5.7 min on 4 vCPUs (Intel Xeon).", "Together these used 26 vCPU-minutes."]}}